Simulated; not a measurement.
{"formula": "SrRh(BO3)2", "space_group": "R-3", "property": "Bader charges", "method": {"name": "r²SCAN, with Bader's analysis of the density", "program": "our DFT code", "known_error": "In our tests on over 100 crystals, our DFT code's and VASP's mean charges of an element differed by 0.01 e in the median, and by about 0.3 e at most, in perchlorates, where our DFT code's match a calculation with all the electrons."}, "notes": ["A Bader charge is not an oxidation state: in a salt it's usually smaller, and in an alloy it also counts how the atoms share the space.", "Our own script averages the atoms' charges, and gives any maximum of the density on a bond between two like atoms of a non-metal or metalloid to those atoms.", "Electrons between the atoms, as in an electride, count as an atom's unless the density has a maximum there.", "The remaining notes are on the crystal's structure and ground state.", "Without a U, r²SCAN can turn an insulating oxide or halide with moments into a metal.", "r²SCAN can give a metal moments that are too large, or that the real one lacks, and can choose the wrong order."], "caution": "The crystal's structure or ground state is in some doubt; see the notes after the results.", "values": {"mean_charges_e": {"Sr": 1.69, "Rh": 1.75, "B": 2.41, "O": -1.38}, "mean_basin_volumes_Å3": {"Sr": 16.7, "Rh": 10.8, "B": 1.6, "O": 13.8}}, "structure": {"cell": {"a": 4.868, "c": 16.628}, "sites": [["Sr", "3a", 0, 0, 0], ["Rh", "3b", 0, 0, 0.5], ["B", "6c", 0, 0, 0.2306], ["O", "18f", 0.0326, 0.4074, 0.902]], "relaxed_in": "r²SCAN", "starting_structure": "a calculated one from the Alexandria database"}, "ground_state": {"method": "r²SCAN", "program": "our DFT code", "energy_above_hull_meV_per_atom": 88, "magnetic_order": "ferromagnetic", "kind_of_order_is_decided_in_this_method": false}, "notes_on_the_results": {"notes": ["The remaining notes are on the crystal's structure and ground state.", "The magnetic order is undecided, since the lowest states are too close to rank with confidence.", "The Rh ions lie on a symmetry axis and, by a rough count from the net moment, may have their d level partly filled. Uniform strains that split it led to no clearly lower state, but no run started from a Jahn–Teller distortion that alternates from ion to ion. So r²SCAN could have missed a gap that needs such a distortion, or an order of the orbitals or charges.", "The ground state leaves out spin–orbit coupling, which is strong on Rh, and can change or remove the moments, and with them the order and any gap."]}, "run_times": {"this_property": ["Our DFT code, r²SCAN single point with Bader charges (10 atoms, 800 k-points, spin-polarised): 25 s on 16 vCPUs (AMD EPYC)."]}}